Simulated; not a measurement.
{"formula": "Ba7Ir(BO3)6", "space_group": "R-3", "property": "refractive index and optical absorption", "method": {"name": "r²SCAN by independent particles, moved to HSE06's gap, without excitons, local fields, phonons or spin–orbit coupling", "program": "dft", "known_error": "We have no test on magnets, and in our tests on 54 other crystals with direct gaps over 1.2 eV, it missed the refractive index measured below the gap by 3% on average."}, "notes": ["Spin–orbit coupling, which is left out, may change the gap and this spectrum.", "The onsets share the error of HSE06's gap. In our one test on a magnet of a 4d or 5d metal HSE06's gap was about 2 eV wider than the measured one, and in 44 magnetic insulators of 3d metals it missed by 0.7 eV on average.", "Coordinates of k are in the reciprocal axes of the conventional cell.", "The remaining notes are on the crystal's structure and ground state.", "The magnetic orders were compared without spin–orbit coupling, which is strong on Ir, and can change which is lowest.", "r²SCAN can choose the wrong magnetic order, or give one to a crystal that really has none."], "caution": "Some of these results are doubtful; see the notes after them.", "structure": {"cell": {"a": 13.067, "c": 9.532}, "sites": [["Ba", "3a", 0, 0, 0], ["Ba", "18f", 0.0361, 0.4679, 0.3002], ["Ir", "3b", 0, 0, 0.5], ["B", "18f", 0.0569, 0.1887, 0.2544], ["O", "18f", 0.0084, 0.2534, 0.2052], ["O", "18f", 0.03, 0.1478, 0.3949], ["O", "18f", 0.0354, 0.8659, 0.1785]], "relaxed_in": "r²SCAN", "starting_structure": "a guess, made by putting other elements into another crystal's structure, and relaxing or resizing it with learned potentials"}, "values": {"refractive_index_at_long_wavelengths": 1.82, "electronic_permittivity": 3.3, "refractive_index_at_589_nm": 1.87, "refractive_index_at_589_nm_by_polarisation": {"across c": 1.86, "along c": 1.89}, "birefringence_at_long_wavelengths": 0.047, "birefringence_at_589_nm": 0.088, "abbe_number": null, "onset_of_direct_absorption_at_1_per_μm_eV": 2.71, "onset_above_band_gap_eV": 0.85, "onset_of_direct_absorption_at_10_per_μm_eV": 5.66, "direct_absorption_at_589_nm_per_μm": 0.025, "efficiency_of_an_ideal_solar_cell_0.5_μm_thick_by_direct_absorption_percent": 5.7}, "ground_state": {"method": "r²SCAN", "program": "dft", "energy_above_hull_meV_per_atom": 2, "magnetic_order": "ferromagnetic", "kind_of_order_is_decided_in_this_method": false}, "notes_on_the_results": {"notes": ["Every transition is moved up by 1.30 eV, which makes the least direct gap 1.87 eV, as in HSE06. That is also its band gap, to within 0.02 eV.", "The transition across r²SCAN's least direct gap, at the zone-boundary point k = (0.5, 0, 0.5), is forbidden or nearly so: its Kane energy 2|p|²/m is under 0.01 eV. No transition at that point up to 3.0 eV higher has a mean Kane energy of 1 eV.", "Direct absorption that is under 1 per μm, but can still matter in a thick piece, begins at the least direct gap of 1.87 eV.", "Some polarisation reaches 1 per μm at 2.70 eV, and at 3.54 eV all of them do, a spread of 0.85 eV. By axis, it is first reached at 2.72 eV across c and 2.70 eV along c. In between, the strongest absorption falls back to 0.25 per μm, at 3.30 eV.", "Up to 9 eV, the mean ε₂, smoothed, has 5 peaks, of which the lowest in energy and the most prominent are 0.63 at 2.9 eV, 0.51 at 4.4 eV, 0.95 at 5.8 eV and 1.7 at 6.6 eV.", "Light of 589 nm lies above the direct gap, so the index there is the real part of a complex one, which we haven't tested and which can change fast with the wavelength. The mean index rises by 0.0624 from 656 to 486 nm, for an Abbe number of 13.9, which doesn't count, since the crystal absorbs at or near those wavelengths.", "Sunlight (AM1.5G) offers 18.1 mA/cm² above the band gap of 1.86 eV, of which a film 500 nm thick on a mirror, with no reflection at its front, absorbs 4.1. With only the radiative loss of a perfect absorber with that gap, a film's efficiency would be 5.7%. That is as uncertain as the absorption near the edge.", "The shift exceeds the gap that it corrects, so the strength of the absorption near the edge is uncertain. Where that absorption is strong, the index is uncertain too, even at long wavelengths. In a magnet one shift for all transitions is crude, and those within an ion's own shell, which colour many such crystals, are missing. Its magnetic order, with its orbitals, has less symmetry than the given structure, and so adds to any difference between polarisations. Domains, or warmth, would average that part out. If p, d or f levels of Ir form a band edge, spin–orbit coupling mixes them, which can brighten a weak or forbidden transition, though not one that parity forbids, and can shrink the spread between polarisations.", "The order of its spins splits polarisations that the given structure makes alike, so the spread of the onsets is unsure, and the birefringence may owe something to that order.", "HSE06 can hold up moments and open a false gap in a compound of a 4d or 5d metal that is really a metal, as many ruthenates and molybdates are.", "The remaining notes are on the crystal's structure and ground state.", "The magnetic order is undecided, since the lowest states are too close to rank with confidence. The spins lie 8.1 Å or more apart and hardly couple, so they would be paramagnetic at all but the lowest temperatures.", "A distortion to a lower symmetry strains the crystal by up to 0.7% and shifts atoms by up to 0.06 Å, which is averaged out in the structure that is given.", "Without a U, the gap in r²SCAN of a compound with moments on an open d shell can be several times too narrow."]}, "run_times": {"this_property": ["HSE06 single point with band energies (32 atoms, 3×3×3 k-mesh, bands at 8 k-points, spin-polarised): 2.1 min on 32 vCPUs (AMD EPYC).", "r²SCAN single point with independent-particle optics, 2 runs (32 atoms, 96 k-points, spin-polarised): 2.0 min (1 k-point for the optics, 82 empty bands) and 27 min (139 empty bands) on 16 vCPUs (AMD EPYC).", "Together these used 8.9 vCPU-hours."]}}